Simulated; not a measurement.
{"formula": "NdScO3", "space_group": "Pnma", "property": "relaxed structure and ground state", "method": {"name": "PBEsol", "program": "our DFT code", "in_general": "The crystal is relaxed with density functional theory in our DFT code, a plane-wave PAW code, using PBEsol, a GGA functional, with spin. DFT starts from a learned potential's guess (PET-MAD or PET-OMat) where that lies near the starting structure, and from the starting structure too where the guess goes far. A few collinear magnetic orders are tried wherever a moment survives, and the relaxation keeps the starting symmetry unless such an order lowers it. All this is at 0 K, for perfectly ordered crystals, without zero-point energy, spin–orbit coupling, a Hubbard U or long-range dispersion forces.", "caveats": ["Holding 4f in the core can leave false steps in formation energy against La and Lu, which keep it in the valence. We haven't measured them in PBEsol. A frozen 4f shell overstates the lanthanides' contraction. In our r²SCAN tests against measured cells, insulators' volumes were typically 2% too large with Pr or Nd and 1 to 2% too small with Dy to Tm, against 0.5% too large with Y, La or Lu.", "Our PAW files hold the 4f electrons of Nd in the core, as those of a trivalent ion, so its 4f moments and levels are left out unless a method treats that shell by name."]}, "notes": ["Nd is calculated as trivalent, with its 4f electrons held in the core, so their moment and levels are left out. Its PAW file is pslibrary's, regenerated by Quantum ESPRESSO 7.5's atomic code with an added f projector that was set by agreement with VASP.", "Holding 4f in the core can leave false steps in formation energy against La and Lu, which keep it in the valence. We haven't measured them in PBEsol. A frozen 4f shell overstates the lanthanides' contraction. In our r²SCAN tests against measured cells, insulators' volumes were typically 2% too large with Pr or Nd and 1 to 2% too small with Dy to Tm, against 0.5% too large with Y, La or Lu."], "values": {"volume_Å3_per_atom": 12.76, "density_g_per_cm3": 6.17, "formation_energy_eV_per_atom": -3.554, "band_gap_eV": 4.38, "least_direct_gap_eV": 4.38, "magnetic_order_without_4f_moments": "none"}, "structure": {"cell": {"a": 5.771, "b": 7.973, "c": 5.545}, "sites": [["Nd", "4c", 0.0572, 0.25, 0.4836], ["Sc", "4a", 0, 0, 0], ["O", "4c", 0.4597, 0.25, 0.6093], ["O", "8d", 0.2005, 0.558, 0.6995]], "relaxed_in": "PBEsol", "starting_structure": "a measured one from the Crystallography Open Database", "before_relaxation": {"space_group": "Pnma", "cell": {"a": 5.777, "b": 8.007, "c": 5.581}, "sites": [["Nd", "4c", 0.0526, 0.25, 0.4872], ["Sc", "4a", 0, 0, 0], ["O", "4c", 0.4573, 0.25, 0.6056], ["O", "8d", 0.1961, 0.5573, 0.6983]]}}, "measured": ["Measured at an unlisted temperature: a = 5.777 Å, b = 8.007 Å and c = 5.581 Å (Liferovich and Mitchell, Journal of Solid State Chemistry 177, 2188, 2004; COD 1532827). The relaxed volume is 1.2% smaller. In the measured cell, the relaxed fractional coordinates put every atom within 0.04 Å of its measured place."], "notes_on_the_results": {"notes": ["Relaxed NdScO₃: space group Pnma, 20 atoms in the primitive cell, 12.76 Å³ per atom, 6.17 g/cm³", "Neighbours: Nd has 8 O at 2.33 to 2.85 Å [1 more O at 3.34 Å]. Sc has 6 O (2 at 2.08 and 4 at 2.10 Å) [ScO₆ octahedron]. O1 has 2 Sc at 2.10 Å (144° apart) and 2 Nd at 2.33 and 2.42 Å. O2 has 2 Sc at 2.08 and 2.10 Å (146° apart) and 3 Nd (1 at 2.36, 1 at 2.60 and 1 at 2.85 Å). The shortest Nd–Sc distance is 3.24 Å, Nd–Nd 3.88 Å and Sc–Sc 3.99 Å.", "Formation energy: −3.554 eV per atom, from double hcp Nd (space group P6_3/mmc), hcp Sc (space group P6_3/mmc) and O₂ molecules.", "Magnetism: no moments survive from a start with parallel spins. Nd's 4f moment is left out, since its 4f electrons are held in the core.", "Band gap (PBEsol): 4.38 eV, direct, at Γ."]}, "run_times": {"this_calculation": ["The learned potential PET-OMat, first guess at the structure, which DFT may not use (20 atoms): 8 s on 4 vCPUs (AMD EPYC).", "Our DFT code, PBEsol single point, 2 runs (20 atoms): 15 s (150 k-points) and 29 s (36 k-points, spin-polarised) on 4 vCPUs.", "Our DFT code, PBEsol relaxation (20 atoms, 36 k-points, 6 steps): 43 s on 4 vCPUs (Intel Xeon).", "Our DFT code, PBEsol single point with band energies, 2 runs (20 atoms, 36 k-points): 7 s (bands at 4 k-points) and 17 s (bands at 72 k-points) on 4 vCPUs (AMD EPYC).", "Together these used 7.9 vCPU-minutes."]}}